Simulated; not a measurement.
{"material": "amorphous Hf₅₁Ti₄₉ oxide", "family": "amorphous high-κ oxides", "design": {"base": "Hf", "second": "Ti", "second_percent": 49, "third": null, "third_percent": 0, "fourth": null, "fourth_percent": 0, "nitrogen": 0}, "nominal_atomic_percent": {"Hf": 17.0, "O": 66.67, "Ti": 16.33}, "method": "One cell of this glass, which learned potentials quenched from the melt and DFT then relaxed. One cell's values scatter about the glass's. Springs kept the hot anions from pairing. So fast a quench leaves more disorder than a real glass has, and the composition may really crystallise or unmix. VASP then calculated the cells in r²SCAN+rVV10 at one k-point, without spin. A cell counts as relaxed if no force is over 0.15 eV/Å. A learned potential proposes how the ions follow a strain or a field, and directions in which it slides are pinned. That can leave one cell's modulus a fifth too high. The moduli are Voigt's averages, an upper bound. Neighbours are counted within 1.32 times the cation's usual distance to its three nearest anions, and their means are over the cations. The mean bond length averages each kind of bond's median. The formation energy is from the elements' crystals and molecules, whose runs had their own cutoff and k-meshes, with no correction. The electrons' responses are plain r²SCAN's. The spectrum is of independent electrons on a finer mesh, with the empty bands raised by HSE06's shift. Tauc's line is fitted where α is 30,000 to 200,000 per cm, and no gap is given where it ends well below the cells' lowest transitions. The index is at 633 nm, from ε∞ in a finite field, with that spectrum's dispersion.", "check_against_measurements": {"summary": "Against measurements on dense films and bulk glasses of oxides and oxynitrides, this method's mean error, and its root-mean-square error in a change, were: density 1% low and 5% (45 cases); Young's modulus 18% low and 21% (29 cases); index 1% high and 3% (34 cases); dielectric constant κ 3% low and 37% (76 cases); Tauc gap 13% low and 23% (31 cases, and 1 with no value). Over amorphous materials of all sorts, they were 1% high and 2% for 50 bond lengths, and 1% high and 13% for 53 coordination numbers. No formation energy or thermal conductivity was compared.", "properties": {"density": {"bar": "met", "least_change_taken_as_resolved": "12%"}, "Young's modulus": {"bar": "missed, with an error in a change of 21% (23% among films), against a bar of 11% and 64% for predicting no change", "least_change_taken_as_resolved": "26%"}, "refractive index": {"bar": "missed, with an error in a change of 4.1% among films, against a bar of 3.5% and 19% for predicting no change", "least_change_taken_as_resolved": "7%"}, "dielectric constant κ": {"bar": "missed, with an error in a change of 37% (45% among films), against a bar of 15% and 90% for predicting no change", "least_change_taken_as_resolved": "57%"}, "Tauc gap": {"bar": "missed, with an error in a change of 23%, against a bar of 9% and 39% for predicting no change", "least_change_taken_as_resolved": "26%"}, "mean bond length": {"bar": "missed, with an error in a change of 2.7% among films, against a bar of 2% and 22% for predicting no change", "least_change_taken_as_resolved": "4%"}, "mean coordination number": {"bar": "missed, with an error in a change of 13% (15% among films), against a bar of 10% and 69% for predicting no change", "least_change_taken_as_resolved": "17%"}}}, "atoms_in_the_cell": {"Hf": 17, "O": 68, "Ti": 17}, "density_g_per_cm3": 6.633, "youngs_modulus_gpa": 116.159, "mean_coordination": 6.0, "mean_bond_length_angstrom": 2.026, "formation_energy_ev_per_atom": -3.511, "bulk_modulus_gpa": 91.856, "shear_modulus_gpa": 45.049, "failures": [], "structure_from_the_learned_potential": {"cubic_cell_side_angstrom": 10.781, "positions_angstrom": {"Hf": [[7.956, 1.419, 9.138], [10.376, 1.204, 3.489], [3.454, 8.877, 0.291], [5.862, 9.586, 8.479], [9.431, 6.743, 1.61], [1.687, 6.291, 5.139], [9.528, 5.733, 8.775], [6.546, 6.306, 3.952], [3.778, 8.364, 3.847], [1.587, 6.233, 10.724], [6.958, 9.226, 5.423], [6.947, 4.515, 6.903], [8.209, 1.16, 6.018], [1.682, 3.018, 9.345], [0.929, 9.218, 2.249], [2.957, 2.577, 1.614], [8.158, 3.726, 3.08]], "O": [[8.821, 10.137, 4.984], [5.387, 8.395, 0.886], [8.222, 7.548, 5.069], [1.643, 1.625, 3.205], [9.503, 7.878, 8.286], [8.452, 8.787, 0.904], [1.022, 2.48, 0.552], [3.119, 7.913, 5.876], [6.264, 4.764, 2.713], [7.459, 7.093, 2.325], [1.899, 0.728, 6.1], [8.941, 6.725, 10.435], [7.71, 4.689, 4.918], [3.321, 6.767, 0.904], [3.073, 2.89, 5.239], [7.273, 10.356, 7.118], [1.104, 9.272, 7.257], [3.073, 9.307, 2.265], [10.424, 0.021, 1.838], [6.376, 0.411, 4.93], [9.437, 1.66, 10.553], [0.842, 3.069, 7.461], [5.825, 1.075, 8.71], [6.897, 7.944, 9.21], [9.242, 5.526, 3.286], [6.639, 10.566, 2.285], [8.393, 4.351, 1.05], [6.936, 2.946, 10.013], [3.293, 1.841, 10.512], [0.464, 7.688, 1.049], [0.101, 5.204, 1.005], [5.542, 8.553, 6.671], [2.503, 4.613, 10.108], [3.391, 2.606, 8.083], [2.086, 8.147, 9.775], [1.913, 7.472, 3.584], [0.666, 6.438, 8.859], [4.65, 3.567, 1.087], [5.475, 3.365, 6.075], [3.862, 10.444, 7.663], [10.219, 1.621, 5.48], [3.131, 5.47, 6.341], [0.316, 4.905, 4.969], [9.057, 5.226, 6.87], [4.542, 7.503, 8.698], [5.087, 5.159, 7.984], [5.902, 6.202, 5.923], [6.877, 2.448, 1.993], [1.717, 10.26, 0.538], [3.567, 10.224, 4.777], [0.554, 9.989, 4.189], [9.981, 2.874, 2.48], [5.896, 8.49, 3.805], [10.336, 9.652, 9.836], [2.779, 4.458, 2.351], [1.064, 1.0, 9.025], [5.732, 5.589, 0.23], [4.27, 1.562, 3.046], [10.369, 4.002, 9.561], [7.56, 10.276, 9.672], [0.003, 7.28, 5.684], [9.451, 0.913, 7.761], [4.469, 10.169, 9.993], [7.684, 2.641, 7.307], [9.963, 8.187, 3.079], [4.488, 6.416, 3.451], [7.434, 5.38, 8.737], [8.156, 1.896, 4.046]], "Ti": [[9.521, 5.79, 5.17], [4.11, 1.071, 9.044], [0.395, 1.422, 7.148], [10.092, 3.519, 0.595], [3.88, 3.722, 6.668], [0.512, 8.405, 8.701], [4.26, 5.364, 1.834], [6.803, 8.765, 1.81], [2.7, 9.864, 6.462], [6.494, 3.79, 0.675], [4.49, 6.849, 6.948], [10.029, 8.764, 4.744], [0.241, 0.435, 10.661], [8.566, 8.66, 9.849], [2.931, 1.301, 4.47], [6.221, 1.174, 3.224], [5.921, 6.271, 9.373]]}}, "structure_relaxed_by_dft": {"cubic_cell_side_angstrom": 10.731, "positions_angstrom": {"Hf": [[7.896, 1.408, 9.101], [10.253, 1.145, 3.485], [3.466, 8.828, 0.269], [5.826, 9.548, 8.415], [9.386, 6.714, 1.602], [1.753, 6.187, 4.982], [9.486, 5.688, 8.737], [6.566, 6.278, 3.94], [3.803, 8.365, 3.826], [1.575, 6.206, 10.696], [6.963, 9.17, 5.39], [6.907, 4.497, 6.88], [8.167, 1.153, 6.0], [1.66, 3.007, 9.31], [0.967, 9.163, 2.239], [2.885, 2.608, 1.632], [8.1, 3.681, 3.072]], "O": [[8.813, 10.103, 4.914], [5.417, 8.313, 0.804], [8.214, 7.503, 5.062], [1.589, 1.62, 3.185], [9.472, 7.81, 8.23], [8.443, 8.768, 0.904], [0.991, 2.426, 0.558], [3.098, 7.872, 5.811], [6.232, 4.751, 2.703], [7.428, 7.066, 2.296], [1.896, 0.738, 6.087], [8.888, 6.702, 10.384], [7.674, 4.629, 4.908], [3.304, 6.754, 0.93], [3.011, 2.92, 5.2], [7.281, 10.283, 7.077], [1.059, 9.232, 7.178], [3.117, 9.295, 2.229], [10.369, 0.002, 1.813], [6.347, 0.398, 4.902], [9.367, 1.658, 10.521], [0.854, 3.089, 7.412], [5.799, 1.052, 8.607], [6.899, 7.906, 9.092], [9.15, 5.506, 3.278], [6.496, 10.53, 2.214], [8.332, 4.316, 1.04], [6.843, 2.91, 9.981], [3.277, 1.835, 10.493], [0.462, 7.658, 1.024], [0.084, 5.174, 1.023], [5.486, 8.54, 6.599], [2.492, 4.535, 10.208], [3.379, 2.608, 8.066], [2.088, 8.116, 9.709], [1.918, 7.498, 3.509], [0.683, 6.379, 8.839], [4.589, 3.577, 1.138], [5.438, 3.356, 6.028], [3.814, 10.37, 7.662], [10.165, 1.629, 5.461], [3.124, 5.46, 6.312], [0.345, 4.823, 4.887], [9.028, 5.174, 6.842], [4.521, 7.511, 8.668], [5.066, 5.168, 7.958], [5.9, 6.189, 5.909], [6.804, 2.438, 2.004], [1.713, 10.198, 0.523], [3.545, 10.202, 4.753], [0.582, 9.958, 4.173], [9.911, 2.841, 2.472], [5.906, 8.456, 3.769], [10.298, 9.6, 9.772], [2.736, 4.48, 2.444], [1.055, 1.017, 8.985], [5.692, 5.566, 0.237], [4.207, 1.583, 3.039], [10.328, 3.969, 9.523], [7.511, 10.222, 9.641], [0.081, 7.18, 5.605], [9.405, 0.917, 7.738], [4.493, 10.144, 9.967], [7.627, 2.626, 7.285], [9.941, 8.142, 3.074], [4.476, 6.398, 3.486], [7.409, 5.326, 8.72], [8.119, 1.846, 4.014]], "Ti": [[9.52, 5.718, 5.146], [4.092, 1.074, 9.032], [0.389, 1.44, 7.113], [10.021, 3.478, 0.614], [3.84, 3.702, 6.626], [0.524, 8.358, 8.648], [4.233, 5.355, 1.871], [6.787, 8.741, 1.773], [2.678, 9.807, 6.427], [6.425, 3.789, 0.679], [4.475, 6.838, 6.913], [10.032, 8.705, 4.738], [0.239, 0.444, 10.646], [8.548, 8.626, 9.789], [2.868, 1.31, 4.449], [6.135, 1.168, 3.21], [5.917, 6.268, 9.337]]}}, "run_times": ["melt and quench on the learned potential PET-MAD-S 1.6 (with VASP's single points, to correct its pressure), 4 runs (99 atoms): 5,381 to 6,825 s each on 4 vCPUs (AMD EPYC, Intel Xeon).", "r²SCAN+rVV10 relaxation in VASP, 6 runs (99 to 102 atoms): 677 to 2,479 s each on 16 vCPUs (AMD EPYC).", "r²SCAN response to a field in VASP, 4 runs (99 to 102 atoms): 1,191 to 2,645 s each on 16 vCPUs (AMD EPYC, Intel Xeon).", "r²SCAN+rVV10 force constants in VASP, 4 runs (99 to 102 atoms): 736 to 1,477 s each on 16 vCPUs (AMD EPYC, Intel Xeon).", "r²SCAN+rVV10 elastic constants in VASP, 5 runs (99 to 102 atoms): 1,057 to 3,482 s each on 16 vCPUs (AMD EPYC, Intel Xeon).", "HSE06 levels in VASP, 4 runs (99 to 102 atoms): 212 to 363 s each on 16 vCPUs (AMD EPYC, Intel Xeon).", "r²SCAN optical spectrum in VASP, 4 runs (99 to 102 atoms): 498 to 847 s each on 16 vCPUs (AMD EPYC, Intel Xeon).", "r²SCAN+rVV10 elastic constants in VASP, with no result: 1,306 s on 16 vCPUs (AMD EPYC).", "melt and quench on the learned potential PET-MAD-S 1.6, 2 runs (102 atoms): 5,713 to 10,326 s each on 4 vCPUs (Intel Xeon)."]}